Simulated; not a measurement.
{"formula": "Bi3Al5O12", "space_group": "Ia-3d", "property": "point defect", "of": {"defect": "Bi vacancy"}, "method": {"name": "r²SCAN supercell at one k-point, searched from several starting structures in PBEsol, corrected for its size, and set against HSE06's band edges", "program": "VASP 6.6.1, with our DFT code for the band edges and the permittivity, and pydefect 0.10.1 for the correction", "known_error": "This sort of defect wasn't checked systematically, but donors' levels deeper than 0.1 eV were 0.4 eV from measured ones on average, and anion vacancies' 0.6 eV, and localised holes were up to 0.8 eV too deep; formation energies were 0.5 eV off for Schottky and Frenkel pairs, nearly all in halides, and a like calculation of neutral oxygen vacancies was 0.8 eV off."}, "notes": ["At a charge of −1 or above, the vacancy's holes can bond the anions around it in many ways. So further starting structures brought those anions together, or moved one towards the empty site. The most promising new structures, if any, were also relaxed in r²SCAN, and count where it finds them clearly lower. A still lower one isn't ruled out.", "The remaining notes are on the crystal's structure and ground state.", "With spin–orbit coupling a gap in r²SCAN is usually too narrow, so it needn't be nearer the real one than the gap without."], "caution": "Some of these results are doubtful; see the notes after them.", "values": {"host_band_gap_eV": 4.36, "stable_charges": [-1, -2, -3], "further_charges_may_be_stable": true, "transition_levels": [{"charges": "-1/-2", "above_valence_band_eV": null, "below_conduction_band_eV": null}, {"charges": "-2/-3", "above_valence_band_eV": 0.93, "below_conduction_band_eV": 3.44, "kind": "hole localised at the defect"}], "formation_energy_with_fermi_level_at_valence_band_top_eV": {"-1": null, "-2": 5.52, "-3": 6.45}, "formation_energy_with_fermi_level_in_mid_gap_eV": -0.09, "growth_for_these_energies": {"favours_the_defect": "most", "chemical_potentials_from_elements_at_0_K_eV": {"Bi": -1.56}, "in_equilibrium_with": ["the phases into which the crystal would decompose, in its place", "O₂ gas at 1000 K and 1 bar", "solid Bi₂O₃ from the Materials Project"]}, "opposite_growth": {"chemical_potentials_from_elements_at_0_K_eV": {"Bi": 0.0}, "in_equilibrium_with": ["the phases into which the crystal would decompose, in its place", "elemental Bi"], "adds_to_formation_energy_eV": 1.56}, "unpaired_electrons": {"-2": 1, "-3": 0}}, "structure": {"cell": {"a": 12.269}, "sites": [["Bi", "24c", 0.125, 0, 0.25], ["Al", "16a", 0, 0, 0], ["Al", "24d", 0.375, 0, 0.25], ["O", "96h", 0.0343, 0.0464, 0.6468]], "relaxed_in": "r²SCAN", "starting_structure": "a calculated one from the Alexandria database"}, "ground_state": {"method": "r²SCAN", "program": "our DFT code", "energy_above_hull_meV_per_atom": 59, "magnetic_order": "none"}, "notes_on_the_results": {"notes": ["Charges from +1 to −3 were calculated, in a supercell of 80 atoms whose images lie 10.6 Å apart. There, at one mean-value k-point, away from Γ, VASP relaxed 30 defect structures with PBEsol, and then, with r²SCAN, the best at each charge that the defect held. A relaxation stops, often at its first step in the second functional, once it is predicted to gain under 4 meV more in the first or 8 meV in the second, and that gain is counted. One that runs out of steps may have up to 50 meV left. The size correction (after Kumagai and Oba) uses a static permittivity of 35.", "Aligned by the mean electrostatic potential, HSE06's valence-band top lies 0.57 eV below r²SCAN's, and its conduction-band bottom 0.14 eV above r²SCAN's, whose gap is 3.65 eV with the supercell's settings. These values leave out spin–orbit coupling, which narrows the ground state's gap by 0.53 eV. Unless it is said below, a deep level stays put while those edges move, so its depth changes by that edge's shift.", "The level (−1/−2) isn't given: a further hole may well be held like the one before it, but this method can't show how deeply. At the level (−2/−3) the hole is localised on and around one Bi (one with 8 O neighbours). Its energy is taken from the orbital that it empties, in the distorted cell with that orbital filled, since r²SCAN would spread it out, and moves with the valence-band top from r²SCAN to HSE06. In our tests holes that spread this far over their neighbours came out 0.2 to 0.3 eV too deep in a cell of the usual size. It isn't known whether the defect can turn positive.", "At a charge of −3, its 8 nearest O (at first 2.40 to 2.55 Å away) move about 0.1 Å outwards. At a charge of −2 the defect has the localised hole. 25% of its orbital is on one Bi, with 51% in all on four O nearby. The Bi's 8 bonds to O, of 2.37 to 2.55 Å, shorten by between 0.00 and 0.10 Å.", "These energies put the crystal 59 meV per atom above its competing phases of other formulas, so it is taken as level with them, which narrows the chemical potentials' range or fixes them.", "The following capture's numbers are only for information, and aren't settled, since the carrier is loosely trapped, and in GaN such a one's emission came out 0.8 eV too low. At a charge of −2 the defect can capture an electron from the conduction-band bottom, which frees 3.43 eV. The atoms then move, by 2.8 amu^½ Å in mass-weighted distance, and give 0.72 eV to phonons, so the emission peaks at 2.71 eV. Of that relaxation, 0.26 eV is the correction for the cell's size, mostly for the ions' polarisation beyond it. The motion and its forces are only those within the cell. By the forces that set off that motion, the phonons' mean energy is 70 meV, and so the Huang–Rhys factor is 10. That makes the band 0.53 eV wide at half its height in the cold, and 0.56 eV at 300 K. The two states' parabolas cross 2.6 eV up, which is the classical barrier to capture without light. Any error in HSE06's gap passes into these energies.", "These further numbers aren't settled. By r²SCAN's own states, at +1, 0, −1 and −3, without the trapped one, (0/−1) lies 0.40 eV inside the valence band, and (−1/−3) lies 0.05 eV above the valence-band top.", "With the Fermi level at the valence-band top, Al on Bi's site and a distant vacancy of Al together cost 0.5 eV less, so there this vacancy may turn into such a pair. Whether the perfect crystal traps a hole as deeply isn't known. Whether a charge more positive than −1 is stable isn't known, since that turns on an energy that this method can't give.", "These numbers aren't settled, and are only for information. With the Fermi level at the valence-band top, the formation energy came out at 6.87 eV at a charge of +1, 5.45 eV or less at 0 and 5.46 eV or less at −1. A bound isn't a run's energy, but that of the next charge with a weakly bound carrier added.", "O₂ is taken as no richer than at 1000 K and 1 bar, and all else is at 0 K. With the Fermi level less than 2.21 eV below the conduction-band bottom its energy is below zero, so it would form until it had pushed the Fermi level back. No growth is in equilibrium with so unstable a crystal. Its own atoms' chemical potentials are on average 0.06 eV higher than those that are used, and one element's may be many times that, which would shift the formation energies, but not the levels.", "The size correction reaches 1.8 eV, so the energy at a charge of −3 is less sure. In such a compound of Bi, HSE06's gap may be too wide as well as too narrow, and the levels' depths err with it. The edges' error also passes into the formation energies of charged states, and of those with a shallow or localised carrier.", "The remaining notes are on the crystal's structure and ground state.", "The ground state's band edges weren't searched for again with spin–orbit coupling, so its gap with that may be too wide.", "Without spin–orbit coupling, a wide gap in r²SCAN of an oxide of Bi is typically within about 10% of the measured edge of absorption."]}, "run_times": {"this_property": ["Our DFT code, r²SCAN single point (80 atoms, 3×3×3 k-mesh): 10 s on 16 vCPUs (AMD EPYC).", "Our DFT code, HSE06 single point (80 atoms, 2×2×2 k-mesh): 2.2 min on 32 vCPUs (AMD EPYC).", "Our DFT code, r²SCAN single point with band energies (80 atoms, 3×3×3 k-mesh, bands at 4 k-points): 12 s on 16 vCPUs (AMD EPYC).", "Our DFT code, r²SCAN DFPT Γ-point phonons, permittivity and Born charges with their ground state (80 atoms, 3×3×3 k-mesh, further k-points of its own for the field's response): 4.6 min on 16 vCPUs (AMD EPYC).", "pydefect, finite-size charge corrections, 39 runs: 2 to 5 s each on 4 vCPUs, summing to 96 s.", "Its runs, timed or not, include those on the perfect crystal, and any on an element, but not those behind its hull of competing phases."]}}